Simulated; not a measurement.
{"formula": "CuMg2GaSe4", "space_group": "I-42m", "property": "point defect", "of": {"defect": "interstitial H"}, "method": {"name": "HSE06 supercell at one k-point, with the atoms held where r²SCAN left them after a search in PBEsol, and corrected for its size", "program": "VASP 6.6.1, with our DFT code for the band gap and the permittivities, and pydefect 0.10.1 for the correction", "known_error": "Hydrogen's levels were 0.09 eV from measured ones on average in eight semiconductors."}, "notes": ["Charges from +1 to −1 were calculated, in a supercell of 48 atoms whose images lie 10.8 Å apart. There, at one mean-value k-point, away from Γ, VASP relaxed eleven defect structures with PBEsol, and then, with r²SCAN, the best at each charge that the defect held. A relaxation stops, often at its first step in the second functional, once it is predicted to gain under 4 meV more in the first or 8 meV in the second, and that gain is counted. One that runs out of steps may have up to 50 meV left. The size correction (after Kumagai and Oba) uses a static permittivity of 8.4 to 8.6 by axis.", "Only its likeliest places were calculated, so a lower one may have been missed. Only the nearest neighbours are listed, so longer bonds may be left out.", "The remaining notes are on the crystal's structure and ground state.", "r²SCAN puts Cu's and Ag's filled d levels too high, so such a compound's gap is typically 0.6 to 1.1 eV too narrow, and can close."], "caution": "Some of these results are doubtful; see the notes after them.", "structure": {"cell": {"a": 5.779, "c": 11.509}, "sites": [["Cu", "2a", 0, 0, 0], ["Mg", "4d", 0, 0.5, 0.25], ["Ga", "2b", 0, 0, 0.5], ["Se", "8i", 0.2481, 0.2481, 0.3837]], "relaxed_in": "r²SCAN", "starting_structure": "a calculated one, made by putting other elements into a structure from the Materials Project or the Crystallography Open Database and relaxing it with the learned potential PET-OMat"}, "values": {"host_band_gap_eV": 2.21, "stable_charges": [1, -1], "transition_levels": [{"charges": "+1/-1", "above_valence_band_eV": 1.4, "below_conduction_band_eV": 0.81}]}, "ground_state": {"method": "r²SCAN", "program": "our DFT code", "energy_above_hull_meV_per_atom": 30, "magnetic_order": "none"}, "notes_on_the_results": {"notes": ["VASP then ran HSE06 on four of the defect's structures and on the perfect cell, with the atoms held. Those are the states that were stable in r²SCAN or might become so, and the hybrid hasn't tested any other charge. The valence-band top is the perfect cell's highest level, moved by r²SCAN's step from its k-point to the true top, and the gap of 2.2 eV is HSE06's by our DFT code.", "As the Fermi level rises through the gap, the defect's charge goes from +1 to −1. (+1/−1) lies 1.40 eV above the valence-band top and 0.81 eV below the conduction-band bottom. It takes more than one electron at once (negative U), and there the charge 0 lies 0.19 eV higher.", "Counting from the valence-band top, the study from r²SCAN's energies, in the same gap, has (+1/−1) at 1.34 eV.", "At a charge of +1, it has 1 Se at 1.55 Å and 1 Cu at 1.82 Å. At a charge of −1, it has 1 Cu at 1.60 Å and 2 Mg at 1.97 Å, and one Cu atom has moved 1.1 Å towards it.", "At a charge of −1 at least one starting structure didn't settle, or rearranged the whole cell, and is left out."]}, "run_times": {"this_property": ["Our DFT code, r²SCAN single point (8 atoms, 75 k-points): 12 s on 4 vCPUs (Intel Xeon Platinum 8488C).", "Our DFT code, HSE06 single point with band energies (8 atoms, 75 k-points, bands at 2 k-points): 62 s on 16 vCPUs (AMD EPYC).", "Our DFT code, r²SCAN single point with band energies (8 atoms, 5×5×5 k-mesh, bands at 4 k-points): 7 s on 4 vCPUs (Intel Xeon 6975P-C).", "Our DFT code, r²SCAN DFPT Γ-point phonons, permittivity and Born charges with their ground state (8 atoms, 147 k-points, further k-points of its own for the field's response): 2.2 min on 4 vCPUs (Intel Xeon 6975P-C).", "pydefect, finite-size charge corrections, 17 runs: 1 to 3 s each on 4 vCPUs, summing to 36 s.", "Its runs, timed or not, include those on the perfect crystal, and the semilocal search for the defect's structures."]}}